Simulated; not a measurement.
{"formula": "CsLaNb2O7", "space_group": "P4/mmm", "property": "phonon spectrum", "method": {"name": "harmonic phonons by finite displacements in r²SCAN", "program": "Our DFT code for the forces and phonopy 4.13 for the interpolation, with our own scripts for the force constants and sums", "known_error": "In our tests of r²SCAN, 11 of 136 crystals with a measured structure had an imaginary mode, and in 7 crystals whose lowest mode was at 20i to 73i cm⁻¹, VASP's lay within 9 cm⁻¹ of it."}, "notes": ["The force constants are from frozen waves at 8 distinct wavevectors, on a superlattice that is at least 11 Å across.", "The LO–TO splitting is from Born charges and ε∞ found by perturbation theory in our DFT code with r²SCAN.", "The zone's boundary is listed only where a wave doubles the cell.", "The dispersion's lines are in the reciprocal axes of the conventional cell, and run from Γ up to the wave that doubles the primitive cell. A point with * is interpolated, which is least sure for the lowest branches, and can make a real mode imaginary. At ζ = 0 the longitudinal modes have their shift for that direction.", "A negative frequency is an imaginary one.", "The remaining notes are on the crystal's structure and ground state.", "The gap in r²SCAN is typically 20 to 30% too narrow, by our tests."], "caution": "Some of these results are doubtful; see the notes after them.", "values": {"has_imaginary_modes": true, "most_imaginary_frequency_cm-1": -123, "most_imaginary_at": "M", "highest_frequency_cm-1": 931, "optical_frequencies_at_gamma_cm-1": [41, 41, 59, 59, 62, 102, 102, 145, 160, 160, 178, 183, 183, 191, 191, 203, 203, 250, 250, 277, 305, 427, 467, 516, 589, 589, 602, 602, 849, 931], "frequencies_at_zone_boundary_cm-1": {"M": [-123, -123, -87, -25, 40, 79, 79, 107, 111, 111, 143, 143, 157, 201, 201, 210, 339, 339, 347, 347, 358, 358, 422, 423, 433, 433, 452, 563, 570, 789, 813, 895, 901], "A": [-122, -122, -87, -25, 40, 78, 78, 107, 111, 111, 140, 140, 159, 202, 202, 206, 339, 339, 347, 347, 358, 358, 423, 424, 433, 433, 451, 563, 570, 791, 812, 897, 899], "R": [-71, 39, 50, 69, 84, 86, 96, 108, 109, 140, 168, 186, 188, 203, 204, 242, 259, 263, 298, 303, 314, 348, 371, 381, 398, 468, 502, 566, 582, 765, 777, 872, 877], "X": [-44, 39, 44, 69, 81, 88, 96, 107, 115, 134, 135, 188, 194, 197, 228, 240, 259, 263, 297, 303, 314, 342, 371, 388, 394, 467, 502, 566, 582, 766, 776, 865, 883], "Z": [23, 23, 40, 40, 47, 55, 55, 69, 102, 102, 146, 160, 160, 182, 183, 183, 192, 192, 202, 202, 250, 250, 277, 305, 462, 467, 574, 589, 589, 602, 602, 928, 929]}, "dispersion_cm-1": {"(ζ, 0, 0)": {"ζ = 0": [0, 0, 0, 41, 45, 59, 62, 92, 102, 102, 145, 160, 178, 183, 183, 184, 191, 203, 203, 247, 250, 277, 305, 412, 427, 467, 516, 589, 589, 602, 779, 849, 931], "ζ = 1/4*": [38, 47, 47, 60, 64, 84, 89, 115, 122, 142, 151, 176, 196, 200, 203, 208, 224, 224, 253, 266, 284, 303, 345, 369, 386, 485, 489, 582, 596, 720, 784, 858, 906], "ζ = 1/2": [-44, 39, 44, 69, 81, 88, 96, 107, 115, 134, 135, 188, 194, 197, 228, 240, 259, 263, 297, 303, 314, 342, 371, 388, 394, 467, 502, 566, 582, 766, 776, 865, 883]}, "(ζ, ζ, 0)": {"ζ = 0": [0, 0, 0, 41, 45, 59, 62, 92, 102, 102, 145, 160, 178, 183, 183, 184, 191, 203, 203, 247, 250, 277, 305, 412, 427, 467, 516, 589, 589, 602, 779, 849, 931], "ζ = 1/4": [16, 44, 54, 63, 72, 83, 120, 125, 126, 133, 159, 161, 165, 171, 183, 262, 267, 273, 280, 286, 290, 314, 375, 384, 389, 473, 479, 579, 591, 767, 798, 870, 897], "ζ = 1/2": [-123, -123, -87, -25, 40, 79, 79, 107, 111, 111, 143, 143, 157, 201, 201, 210, 339, 339, 347, 347, 358, 358, 422, 423, 433, 433, 452, 563, 570, 789, 813, 895, 901]}, "(0, 0, ζ)": {"ζ = 0": [0, 0, 0, 41, 41, 59, 59, 85, 102, 102, 145, 160, 160, 181, 183, 183, 191, 191, 203, 203, 250, 250, 277, 305, 462, 467, 574, 589, 589, 602, 602, 926, 931], "ζ = 1/4*": [15, 15, 29, 41, 41, 57, 57, 79, 102, 102, 145, 160, 160, 181, 183, 183, 192, 192, 203, 203, 250, 250, 277, 305, 462, 467, 574, 589, 589, 602, 602, 927, 930], "ζ = 1/2": [23, 23, 40, 40, 47, 55, 55, 69, 102, 102, 146, 160, 160, 182, 183, 183, 192, 192, 202, 202, 250, 250, 277, 305, 462, 467, 574, 589, 589, 602, 602, 928, 929]}}, "density_of_states": {"bin_width_cm-1": 50, "percent_of_modes": [6, 11, 12, 10, 9, 8, 8, 6, 3, 5, 0, 6, 0, 0, 1, 4, 1, 5, 1], "percent_imaginary": 2.5}, "mean_frequency_cm-1": null, "zero_point_energy_meV_per_atom": null, "vibrational_entropy_J_per_K_mol_atoms": null, "isochoric_heat_capacity_J_per_K_mol_atoms": null}, "measured": ["Measured: highest zone-centre phonon 930 cm⁻¹ (powder, Raman)."], "structure": {"cell": {"a": 3.902, "c": 11.356}, "sites": [["Cs", "1a", 0, 0, 0], ["La", "1b", 0, 0, 0.5], ["Nb", "2h", 0.5, 0.5, 0.3002], ["O", "1d", 0.5, 0.5, 0.5], ["O", "2h", 0.5, 0.5, 0.1441], ["O", "4i", 0, 0.5, 0.3372]], "relaxed_in": "r²SCAN", "starting_structure": "a measured one from the Crystallography Open Database"}, "ground_state": {"method": "r²SCAN", "program": "our DFT code", "energy_above_hull_meV_per_atom": 10, "magnetic_order": "none"}, "notes_on_the_results": {"notes": ["There are imaginary modes at 4 of the 8 wavevectors that were calculated. The lowest calculated mode is 123i cm⁻¹ at M. It has 83% of its kinetic energy on O and 17% on La. O moves furthest. So the crystal would distort at 0 K, unless zero-point motion prevents it. Heat can make such a structure stable, which harmonic phonons can't show.", "The optical frequencies at Γ are without the shift of the longitudinal modes, which takes none above the highest.", "The sums over the modes don't count as values, since they need every mode to be real. With every imaginary mode, which is 2.5% of all, taken as a real one of the same size, the sums over the zone give a mean frequency of 311 cm⁻¹, a zero-point energy of 57.8 meV per atom, and at 298 K an entropy of 26.3 and a heat capacity of 20.0 J/(K·mol of atoms). The lowest gap in the spectrum runs from 813 to 849 cm⁻¹."]}, "run_times": {"this_property": ["Our DFT code, r²SCAN single point, 13 runs (11 atoms, 128 k-points): 15 to 31 s each on 4 vCPUs (AMD EPYC), summing to 5.5 min.", "Our DFT code, r²SCAN single point, 35 runs: from 11 s (22 atoms, 64 k-points) to 29 s (44 atoms, 32 k-points) on 16 vCPUs (AMD EPYC), summing to 10 min.", "Our DFT code, r²SCAN DFPT permittivity and Born charges with their ground state (11 atoms, 100 k-points, further k-points of its own for the field's response): 13 s on 16 vCPUs (AMD EPYC).", "phonopy, phonon spectrum and thermal properties from given force constants (11 atoms): 2 s on 4 vCPUs (AMD EPYC).", "phonopy, phonon density of states from given force constants (11 atoms): 2 s on 4 vCPUs (AMD EPYC).", "phonopy, phonon dispersion from given force constants (11 atoms): 1 s on 4 vCPUs (AMD EPYC).", "Together these used 3.1 vCPU-hours."]}}